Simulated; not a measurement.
{"series": "A molecule breaks one of a surface atom's bonds (the proton's relay: none; the surface: Si(100)-(2×1), with one H on each dimer atom; the site: 1; the bond: to *Si (a back bond); the atom's end groups: H; the atom's bonds to the solid: 3)", "what_changes": "the etchant", "about": "These values are gathered from the members' own records, and the series may have further members that aren't given here. A pair of members is compared in the methods that have both. The methods disagree on it if two put it in opposite orders, each by more than any stated margin, and it's otherwise too close to tell if one is within that margin. Signs are counted likewise. A percentage is null where the mean size is within the margin. Agreement between methods doesn't show that they're right.", "quantities": [{"quantity": "the barrier from the lowest earlier minimum on the surface to the saddle, in eV", "methods_and_checks": [{"for": ["Br₂", "F₂", "HBr", "HCl", "H₂O₂"], "about": "Plane-wave PAW DFT on slabs in the DFT code, with no zero-point terms. A learned potential proposed the structures, r²SCAN+rVV10 converged them, and any other method is a single point on those. Where 17 saddles from the same search were set against experiments, mostly for small molecules on silicon and metals, r²SCAN+rVV10's energy from the gas was off by 0.38 eV on average (70% of their mean size), and too low in 16. Against seven measured activation energies of eliminations from silanes, halodisilanes and germanes in the gas, r²SCAN+rVV10 with zero-point terms was off by 0.18 eV on average (8%), and missed our mark on the changes between like reactions (0.28 eV off, or about 100% of their mean size). On those molecules ωB97M-V (7%) and CCSD(T) (5%) met our marks. The highest step of one atom's removal didn't predict the measured activation energies of eight whole etches of Si and SiO₂, and missed our mark. Three of those, all by halogens or their atoms, had a stage for which no path to a stable product was found, and the other five were off by 0.8 eV on average (about 80%). RPBE has no dispersion term, so can put a state that dispersion binds, as it does a large adsorbed molecule, far too high. The methods' agreement is therefore also counted without it."}, {"for": ["Cl₂", "HF", "H₂", "H₂O", "NH₃"], "about": "Plane-wave PAW DFT on slabs in the DFT code, with no zero-point terms. A learned potential proposed the structures, r²SCAN+rVV10 converged them, and any other method is a single point on those. Where 17 saddles from the same search were set against experiments, mostly for small molecules on silicon and metals, r²SCAN+rVV10's energy from the gas was off by 0.38 eV on average (70% of their mean size), and too low in 16. Against seven measured activation energies of eliminations from silanes, halodisilanes and germanes in the gas, r²SCAN+rVV10 with zero-point terms was off by 0.18 eV on average (8%), and missed our mark on the changes between like reactions (0.28 eV off, or about 100% of their mean size). On those molecules ωB97M-V (7%) and CCSD(T) (5%) met our marks. The highest step of one atom's removal didn't predict the measured activation energies of eight whole etches of Si and SiO₂, and missed our mark. Three of those, all by halogens or their atoms, had a stage for which no path to a stable product was found, and the other five were off by 0.8 eV on average (about 80%). RPBE has no dispersion term, so can put a state that dispersion binds, as it does a large adsorbed molecule, far too high. The methods' agreement is therefore also counted without it. A value “on a cluster” is a hybrid's on the slab, corrected to the named method on a cluster that is cut from it, and so isn't independent of that hybrid's."}], "members": [{"member": "Br₂", "note": "No path was found. A search for the etchant's first reaction there has a record of its own."}, {"member": "Cl₂", "note": "Only a part of the step has a saddle."}, {"member": "F₂", "note": "No path was found. A search for the etchant's first reaction there has a record of its own."}, {"member": "HBr", "note": "No path was found."}, {"member": "HCl", "note": "No path was found."}, {"member": "HF", "note": "Its own record lists a doubt.", "r²SCAN+rVV10": 1.64, "CCSD(T) on a cluster": 1.98, "HSE06-D3(BJ)": 1.83, "rev-vdW-DF2": 1.53, "RPBE": 1.71, "ωB97M-V": 1.85}, {"member": "H₂", "note": "Its own record lists a doubt.", "r²SCAN+rVV10": 2.55, "CCSD(T) on a cluster": 2.95, "HSE06-D3(BJ)": 2.63, "rev-vdW-DF2": 2.5, "RPBE": 2.58, "ωB97M-V": 2.88}, {"member": "H₂O", "note": "Its own record lists a doubt.", "r²SCAN+rVV10": 1.57, "CCSD(T) on a cluster": 1.81, "HSE06-D3(BJ)": 1.59, "rev-vdW-DF2": 1.5, "RPBE": 1.6, "ωB97M-V": 1.72}, {"member": "H₂O₂", "note": "No path was found. A search for the etchant's first reaction there has a record of its own."}, {"member": "NH₃", "note": "Its own record lists a doubt.", "r²SCAN+rVV10": 1.47, "CCSD(T) on a cluster": 1.7, "HSE06-D3(BJ)": 1.51, "rev-vdW-DF2": 1.41, "RPBE": 1.49, "ωB97M-V": 1.65}], "agreement": {"margin": 0.03, "all methods but CCSD(T) on a cluster and RPBE": {"on_each_member's_sign": {"agree": 4, "disagree": 0}, "on_each_pair's_order": {"agree": 5, "disagree": 0, "too_close_to_tell": 1}}, "all methods": {"on_each_member's_sign": {"agree": 4, "disagree": 0}, "on_each_pair's_order": {"agree": 5, "disagree": 0, "too_close_to_tell": 1}}, "HSE06-D3(BJ) against r²SCAN+rVV10": {"on_each_member's_sign": {"agree": 4, "disagree": 0}, "on_each_pair's_order": {"agree": 6, "disagree": 0}, "mean_difference": 0.0825, "mean_absolute_difference_as_percent_of_the_mean_size": 4.6, "mean_absolute_difference_in_changes_between_members_as_percent_of_their_mean_size": 16.6}, "rev-vdW-DF2 against r²SCAN+rVV10": {"on_each_member's_sign": {"agree": 4, "disagree": 0}, "on_each_pair's_order": {"agree": 5, "disagree": 0, "too_close_to_tell": 1}, "mean_difference": -0.0725, "mean_absolute_difference_as_percent_of_the_mean_size": 4.0, "mean_absolute_difference_in_changes_between_members_as_percent_of_their_mean_size": 5.7}, "ωB97M-V against r²SCAN+rVV10": {"on_each_member's_sign": {"agree": 4, "disagree": 0}, "on_each_pair's_order": {"agree": 6, "disagree": 0}, "mean_difference": 0.218, "mean_absolute_difference_as_percent_of_the_mean_size": 12.0, "mean_absolute_difference_in_changes_between_members_as_percent_of_their_mean_size": 17.2}, "CCSD(T) on a cluster against r²SCAN+rVV10": {"on_each_member's_sign": {"agree": 4, "disagree": 0}, "on_each_pair's_order": {"agree": 6, "disagree": 0}, "mean_difference": 0.303, "mean_absolute_difference_as_percent_of_the_mean_size": 16.7, "mean_absolute_difference_in_changes_between_members_as_percent_of_their_mean_size": 18.4}, "RPBE against r²SCAN+rVV10": {"on_each_member's_sign": {"agree": 4, "disagree": 0}, "on_each_pair's_order": {"agree": 6, "disagree": 0}, "mean_difference": 0.0375, "mean_absolute_difference_as_percent_of_the_mean_size": 2.1, "mean_absolute_difference_in_changes_between_members_as_percent_of_their_mean_size": 4.5}}}, {"quantity": "the largest rise on the whole way from the reactants to the products, any desorption included, in eV", "methods_and_checks": [{"for": ["Br₂", "F₂", "HBr", "HCl", "H₂O₂"], "about": "Plane-wave PAW DFT on slabs in the DFT code, with no zero-point terms. A learned potential proposed the structures, r²SCAN+rVV10 converged them, and any other method is a single point on those. Where 17 saddles from the same search were set against experiments, mostly for small molecules on silicon and metals, r²SCAN+rVV10's energy from the gas was off by 0.38 eV on average (70% of their mean size), and too low in 16. Against seven measured activation energies of eliminations from silanes, halodisilanes and germanes in the gas, r²SCAN+rVV10 with zero-point terms was off by 0.18 eV on average (8%), and missed our mark on the changes between like reactions (0.28 eV off, or about 100% of their mean size). On those molecules ωB97M-V (7%) and CCSD(T) (5%) met our marks. The highest step of one atom's removal didn't predict the measured activation energies of eight whole etches of Si and SiO₂, and missed our mark. Three of those, all by halogens or their atoms, had a stage for which no path to a stable product was found, and the other five were off by 0.8 eV on average (about 80%). RPBE has no dispersion term, so can put a state that dispersion binds, as it does a large adsorbed molecule, far too high. The methods' agreement is therefore also counted without it."}, {"for": ["Cl₂", "HF", "H₂", "H₂O", "NH₃"], "about": "Plane-wave PAW DFT on slabs in the DFT code, with no zero-point terms. A learned potential proposed the structures, r²SCAN+rVV10 converged them, and any other method is a single point on those. Where 17 saddles from the same search were set against experiments, mostly for small molecules on silicon and metals, r²SCAN+rVV10's energy from the gas was off by 0.38 eV on average (70% of their mean size), and too low in 16. Against seven measured activation energies of eliminations from silanes, halodisilanes and germanes in the gas, r²SCAN+rVV10 with zero-point terms was off by 0.18 eV on average (8%), and missed our mark on the changes between like reactions (0.28 eV off, or about 100% of their mean size). On those molecules ωB97M-V (7%) and CCSD(T) (5%) met our marks. The highest step of one atom's removal didn't predict the measured activation energies of eight whole etches of Si and SiO₂, and missed our mark. Three of those, all by halogens or their atoms, had a stage for which no path to a stable product was found, and the other five were off by 0.8 eV on average (about 80%). RPBE has no dispersion term, so can put a state that dispersion binds, as it does a large adsorbed molecule, far too high. The methods' agreement is therefore also counted without it. A value “on a cluster” is a hybrid's on the slab, corrected to the named method on a cluster that is cut from it, and so isn't independent of that hybrid's."}], "members": [{"member": "Br₂", "note": "No path was found. A search for the etchant's first reaction there has a record of its own."}, {"member": "Cl₂", "note": "Only a part of the step has a saddle."}, {"member": "F₂", "note": "No path was found. A search for the etchant's first reaction there has a record of its own."}, {"member": "HBr", "note": "No path was found."}, {"member": "HCl", "note": "No path was found."}, {"member": "HF", "note": "Its own record lists a doubt.", "r²SCAN+rVV10": 1.64, "CCSD(T) on a cluster": 1.98, "HSE06-D3(BJ)": 1.83, "rev-vdW-DF2": 1.53, "RPBE": 1.75, "ωB97M-V": 1.85}, {"member": "H₂", "note": "Its own record lists a doubt.", "r²SCAN+rVV10": 2.55, "CCSD(T) on a cluster": 2.95, "HSE06-D3(BJ)": 2.63, "rev-vdW-DF2": 2.5, "RPBE": 2.66, "ωB97M-V": 2.88}, {"member": "H₂O", "note": "Its own record lists a doubt.", "r²SCAN+rVV10": 1.57, "CCSD(T) on a cluster": 1.81, "HSE06-D3(BJ)": 1.59, "rev-vdW-DF2": 1.5, "RPBE": 1.71, "ωB97M-V": 1.72}, {"member": "H₂O₂", "note": "No path was found. A search for the etchant's first reaction there has a record of its own."}, {"member": "NH₃", "note": "Its own record lists a doubt.", "r²SCAN+rVV10": 1.47, "CCSD(T) on a cluster": 1.7, "HSE06-D3(BJ)": 1.51, "rev-vdW-DF2": 1.41, "RPBE": 1.65, "ωB97M-V": 1.65}], "agreement": {"margin": 0.03, "all methods but CCSD(T) on a cluster and RPBE": {"on_each_member's_sign": {"agree": 4, "disagree": 0}, "on_each_pair's_order": {"agree": 5, "disagree": 0, "too_close_to_tell": 1}}, "all methods": {"on_each_member's_sign": {"agree": 4, "disagree": 0}, "on_each_pair's_order": {"agree": 5, "disagree": 0, "too_close_to_tell": 1}}, "HSE06-D3(BJ) against r²SCAN+rVV10": {"on_each_member's_sign": {"agree": 4, "disagree": 0}, "on_each_pair's_order": {"agree": 6, "disagree": 0}, "mean_difference": 0.0825, "mean_absolute_difference_as_percent_of_the_mean_size": 4.6, "mean_absolute_difference_in_changes_between_members_as_percent_of_their_mean_size": 16.6}, "rev-vdW-DF2 against r²SCAN+rVV10": {"on_each_member's_sign": {"agree": 4, "disagree": 0}, "on_each_pair's_order": {"agree": 5, "disagree": 0, "too_close_to_tell": 1}, "mean_difference": -0.0725, "mean_absolute_difference_as_percent_of_the_mean_size": 4.0, "mean_absolute_difference_in_changes_between_members_as_percent_of_their_mean_size": 5.7}, "ωB97M-V against r²SCAN+rVV10": {"on_each_member's_sign": {"agree": 4, "disagree": 0}, "on_each_pair's_order": {"agree": 6, "disagree": 0}, "mean_difference": 0.218, "mean_absolute_difference_as_percent_of_the_mean_size": 12.0, "mean_absolute_difference_in_changes_between_members_as_percent_of_their_mean_size": 17.2}, "CCSD(T) on a cluster against r²SCAN+rVV10": {"on_each_member's_sign": {"agree": 4, "disagree": 0}, "on_each_pair's_order": {"agree": 6, "disagree": 0}, "mean_difference": 0.303, "mean_absolute_difference_as_percent_of_the_mean_size": 16.7, "mean_absolute_difference_in_changes_between_members_as_percent_of_their_mean_size": 18.4}, "RPBE against r²SCAN+rVV10": {"on_each_member's_sign": {"agree": 4, "disagree": 0}, "on_each_pair's_order": {"agree": 6, "disagree": 0}, "mean_difference": 0.135, "mean_absolute_difference_as_percent_of_the_mean_size": 7.5, "mean_absolute_difference_in_changes_between_members_as_percent_of_their_mean_size": 7.3}}}, {"quantity": "the saddle's energy from the gas, in eV", "methods_and_checks": [{"for": ["Br₂", "F₂", "HBr", "HCl", "H₂O₂"], "about": "Plane-wave PAW DFT on slabs in the DFT code, with no zero-point terms. A learned potential proposed the structures, r²SCAN+rVV10 converged them, and any other method is a single point on those. Where 17 saddles from the same search were set against experiments, mostly for small molecules on silicon and metals, r²SCAN+rVV10's energy from the gas was off by 0.38 eV on average (70% of their mean size), and too low in 16. Against seven measured activation energies of eliminations from silanes, halodisilanes and germanes in the gas, r²SCAN+rVV10 with zero-point terms was off by 0.18 eV on average (8%), and missed our mark on the changes between like reactions (0.28 eV off, or about 100% of their mean size). On those molecules ωB97M-V (7%) and CCSD(T) (5%) met our marks. The highest step of one atom's removal didn't predict the measured activation energies of eight whole etches of Si and SiO₂, and missed our mark. Three of those, all by halogens or their atoms, had a stage for which no path to a stable product was found, and the other five were off by 0.8 eV on average (about 80%). RPBE has no dispersion term, so can put a state that dispersion binds, as it does a large adsorbed molecule, far too high. The methods' agreement is therefore also counted without it."}, {"for": ["Cl₂", "HF", "H₂", "H₂O", "NH₃"], "about": "Plane-wave PAW DFT on slabs in the DFT code, with no zero-point terms. A learned potential proposed the structures, r²SCAN+rVV10 converged them, and any other method is a single point on those. Where 17 saddles from the same search were set against experiments, mostly for small molecules on silicon and metals, r²SCAN+rVV10's energy from the gas was off by 0.38 eV on average (70% of their mean size), and too low in 16. Against seven measured activation energies of eliminations from silanes, halodisilanes and germanes in the gas, r²SCAN+rVV10 with zero-point terms was off by 0.18 eV on average (8%), and missed our mark on the changes between like reactions (0.28 eV off, or about 100% of their mean size). On those molecules ωB97M-V (7%) and CCSD(T) (5%) met our marks. The highest step of one atom's removal didn't predict the measured activation energies of eight whole etches of Si and SiO₂, and missed our mark. Three of those, all by halogens or their atoms, had a stage for which no path to a stable product was found, and the other five were off by 0.8 eV on average (about 80%). RPBE has no dispersion term, so can put a state that dispersion binds, as it does a large adsorbed molecule, far too high. The methods' agreement is therefore also counted without it. A value “on a cluster” is a hybrid's on the slab, corrected to the named method on a cluster that is cut from it, and so isn't independent of that hybrid's."}], "members": [{"member": "Br₂", "note": "No path was found. A search for the etchant's first reaction there has a record of its own."}, {"member": "Cl₂", "note": "Only a part of the step has a saddle."}, {"member": "F₂", "note": "No path was found. A search for the etchant's first reaction there has a record of its own."}, {"member": "HBr", "note": "No path was found."}, {"member": "HCl", "note": "No path was found."}, {"member": "HF", "note": "Its own record lists a doubt.", "r²SCAN+rVV10": 1.41, "CCSD(T) on a cluster": 1.81, "HSE06-D3(BJ)": 1.65, "rev-vdW-DF2": 1.34, "RPBE": 1.75, "ωB97M-V": 1.64}, {"member": "H₂", "note": "Its own record lists a doubt.", "r²SCAN+rVV10": 2.51, "CCSD(T) on a cluster": 2.88, "HSE06-D3(BJ)": 2.55, "rev-vdW-DF2": 2.45, "RPBE": 2.66, "ωB97M-V": 2.8}, {"member": "H₂O", "note": "Its own record lists a doubt.", "r²SCAN+rVV10": 1.32, "CCSD(T) on a cluster": 1.57, "HSE06-D3(BJ)": 1.36, "rev-vdW-DF2": 1.29, "RPBE": 1.71, "ωB97M-V": 1.45}, {"member": "H₂O₂", "note": "No path was found. A search for the etchant's first reaction there has a record of its own."}, {"member": "NH₃", "note": "Its own record lists a doubt.", "r²SCAN+rVV10": 1.22, "CCSD(T) on a cluster": 1.42, "HSE06-D3(BJ)": 1.24, "rev-vdW-DF2": 1.18, "RPBE": 1.65, "ωB97M-V": 1.34}], "agreement": {"margin": 0.03, "all methods but CCSD(T) on a cluster and RPBE": {"on_each_member's_sign": {"agree": 4, "disagree": 0}, "on_each_pair's_order": {"agree": 6, "disagree": 0}}, "all methods": {"on_each_member's_sign": {"agree": 4, "disagree": 0}, "on_each_pair's_order": {"agree": 6, "disagree": 0}}, "HSE06-D3(BJ) against r²SCAN+rVV10": {"on_each_member's_sign": {"agree": 4, "disagree": 0}, "on_each_pair's_order": {"agree": 6, "disagree": 0}, "mean_difference": 0.085, "mean_absolute_difference_as_percent_of_the_mean_size": 5.3, "mean_absolute_difference_in_changes_between_members_as_percent_of_their_mean_size": 16.7}, "rev-vdW-DF2 against r²SCAN+rVV10": {"on_each_member's_sign": {"agree": 4, "disagree": 0}, "on_each_pair's_order": {"agree": 6, "disagree": 0}, "mean_difference": -0.05, "mean_absolute_difference_as_percent_of_the_mean_size": 3.1, "mean_absolute_difference_in_changes_between_members_as_percent_of_their_mean_size": 3.5}, "ωB97M-V against r²SCAN+rVV10": {"on_each_member's_sign": {"agree": 4, "disagree": 0}, "on_each_pair's_order": {"agree": 6, "disagree": 0}, "mean_difference": 0.193, "mean_absolute_difference_as_percent_of_the_mean_size": 11.9, "mean_absolute_difference_in_changes_between_members_as_percent_of_their_mean_size": 15.4}, "CCSD(T) on a cluster against r²SCAN+rVV10": {"on_each_member's_sign": {"agree": 4, "disagree": 0}, "on_each_pair's_order": {"agree": 6, "disagree": 0}, "mean_difference": 0.305, "mean_absolute_difference_as_percent_of_the_mean_size": 18.9, "mean_absolute_difference_in_changes_between_members_as_percent_of_their_mean_size": 18.2}, "RPBE against r²SCAN+rVV10": {"on_each_member's_sign": {"agree": 4, "disagree": 0}, "on_each_pair's_order": {"agree": 6, "disagree": 0}, "mean_difference": 0.328, "mean_absolute_difference_as_percent_of_the_mean_size": 20.3, "mean_absolute_difference_in_changes_between_members_as_percent_of_their_mean_size": 22.5}}}, {"quantity": "the adsorption energy, in eV", "methods_and_checks": [{"for": ["Br₂", "HBr", "HCl", "H₂O₂"], "about": "Plane-wave PAW DFT on slabs in the DFT code, with no zero-point terms. A learned potential proposed the structures, r²SCAN+rVV10 converged them, and any other method is a single point on those. Where 17 saddles from the same search were set against experiments, mostly for small molecules on silicon and metals, r²SCAN+rVV10's energy from the gas was off by 0.38 eV on average (70% of their mean size), and too low in 16. Against seven measured activation energies of eliminations from silanes, halodisilanes and germanes in the gas, r²SCAN+rVV10 with zero-point terms was off by 0.18 eV on average (8%), and missed our mark on the changes between like reactions (0.28 eV off, or about 100% of their mean size). On those molecules ωB97M-V (7%) and CCSD(T) (5%) met our marks. The highest step of one atom's removal didn't predict the measured activation energies of eight whole etches of Si and SiO₂, and missed our mark. Three of those, all by halogens or their atoms, had a stage for which no path to a stable product was found, and the other five were off by 0.8 eV on average (about 80%). RPBE has no dispersion term, so can put a state that dispersion binds, as it does a large adsorbed molecule, far too high. The methods' agreement is therefore also counted without it."}, {"for": ["Cl₂", "HF", "H₂", "H₂O", "NH₃"], "about": "Plane-wave PAW DFT on slabs in the DFT code, with no zero-point terms. A learned potential proposed the structures, r²SCAN+rVV10 converged them, and any other method is a single point on those. Where 17 saddles from the same search were set against experiments, mostly for small molecules on silicon and metals, r²SCAN+rVV10's energy from the gas was off by 0.38 eV on average (70% of their mean size), and too low in 16. Against seven measured activation energies of eliminations from silanes, halodisilanes and germanes in the gas, r²SCAN+rVV10 with zero-point terms was off by 0.18 eV on average (8%), and missed our mark on the changes between like reactions (0.28 eV off, or about 100% of their mean size). On those molecules ωB97M-V (7%) and CCSD(T) (5%) met our marks. The highest step of one atom's removal didn't predict the measured activation energies of eight whole etches of Si and SiO₂, and missed our mark. Three of those, all by halogens or their atoms, had a stage for which no path to a stable product was found, and the other five were off by 0.8 eV on average (about 80%). RPBE has no dispersion term, so can put a state that dispersion binds, as it does a large adsorbed molecule, far too high. The methods' agreement is therefore also counted without it. A value “on a cluster” is a hybrid's on the slab, corrected to the named method on a cluster that is cut from it, and so isn't independent of that hybrid's."}], "members": [{"member": "Br₂", "note": "Its own record lists a doubt. A search for the etchant's first reaction there has a record of its own.", "r²SCAN+rVV10": -0.36, "HSE06-D3(BJ)": -0.43, "rev-vdW-DF2": -0.39, "RPBE": 0.08, "ωB97M-V": -0.21}, {"member": "Cl₂", "note": "Its own record lists a doubt.", "r²SCAN+rVV10": -0.26, "HSE06-D3(BJ)": -0.29, "rev-vdW-DF2": -0.29, "RPBE": 0.11, "ωB97M-V on a cluster": -0.19}, {"member": "HBr", "note": "Its own record lists a doubt.", "r²SCAN+rVV10": -0.17, "HSE06-D3(BJ)": -0.25, "rev-vdW-DF2": -0.17, "RPBE": 0.14, "ωB97M-V": -0.18}, {"member": "HCl", "note": "Its own record lists a doubt.", "r²SCAN+rVV10": -0.17, "HSE06-D3(BJ)": -0.22, "rev-vdW-DF2": -0.17, "RPBE": 0.15, "ωB97M-V": -0.19}, {"member": "HF", "note": "Its own record lists a doubt.", "r²SCAN+rVV10": -0.23, "CCSD(T) on a cluster": -0.17, "HSE06-D3(BJ)": -0.19, "rev-vdW-DF2": -0.19, "RPBE": 0.04, "ωB97M-V": -0.21}, {"member": "H₂", "note": "Its own record lists a doubt.", "r²SCAN+rVV10": -0.04, "CCSD(T) on a cluster": -0.07, "HSE06-D3(BJ)": -0.08, "rev-vdW-DF2": -0.05, "RPBE": 0.07, "ωB97M-V": -0.08}, {"member": "H₂O", "note": "Its own record lists a doubt.", "r²SCAN+rVV10": -0.25, "CCSD(T) on a cluster": -0.24, "HSE06-D3(BJ)": -0.22, "rev-vdW-DF2": -0.21, "RPBE": 0.11, "ωB97M-V": -0.26}, {"member": "H₂O₂", "note": "Its own record lists a doubt. A search for the etchant's first reaction there has a record of its own.", "r²SCAN+rVV10": -0.3, "HSE06-D3(BJ)": -0.27, "rev-vdW-DF2": -0.27, "RPBE": 0.14, "ωB97M-V": -0.3}, {"member": "NH₃", "note": "Its own record lists a doubt.", "r²SCAN+rVV10": -0.25, "CCSD(T) on a cluster": -0.28, "HSE06-D3(BJ)": -0.27, "rev-vdW-DF2": -0.23, "RPBE": 0.16, "ωB97M-V": -0.31}], "agreement": {"margin": 0.03, "all methods but RPBE and ωB97M-V on a cluster and CCSD(T) on a cluster": {"on_each_member's_sign": {"agree": 9, "disagree": 0}, "on_each_pair's_order": {"agree": 15, "disagree": 4, "too_close_to_tell": 17}}, "all methods": {"on_each_member's_sign": {"agree": 0, "disagree": 9}, "on_each_pair's_order": {"agree": 1, "disagree": 16, "too_close_to_tell": 19}}, "HSE06-D3(BJ) against r²SCAN+rVV10": {"on_each_member's_sign": {"agree": 9, "disagree": 0}, "on_each_pair's_order": {"agree": 21, "disagree": 1, "too_close_to_tell": 14}, "mean_difference": -0.0211, "mean_absolute_difference_as_percent_of_the_mean_size": 19.2, "mean_absolute_difference_in_changes_between_members_as_percent_of_their_mean_size": 51.3}, "rev-vdW-DF2 against r²SCAN+rVV10": {"on_each_member's_sign": {"agree": 9, "disagree": 0}, "on_each_pair's_order": {"agree": 26, "disagree": 0, "too_close_to_tell": 10}, "mean_difference": 0.00667, "mean_absolute_difference_as_percent_of_the_mean_size": 9.9, "mean_absolute_difference_in_changes_between_members_as_percent_of_their_mean_size": 31.6}, "ωB97M-V against r²SCAN+rVV10": {"on_each_member's_sign": {"agree": 8, "disagree": 0}, "on_each_pair's_order": {"agree": 15, "disagree": 3, "too_close_to_tell": 10}, "mean_difference": 0.00375, "mean_absolute_difference_as_percent_of_the_mean_size": 17.5, "mean_absolute_difference_in_changes_between_members_as_percent_of_their_mean_size": 58.1}, "RPBE against r²SCAN+rVV10": {"on_each_member's_sign": {"agree": 0, "disagree": 9}, "on_each_pair's_order": {"agree": 8, "disagree": 8, "too_close_to_tell": 20}, "mean_difference": 0.337, "mean_absolute_difference_as_percent_of_the_mean_size": 149.3, "mean_absolute_difference_in_changes_between_members_as_percent_of_their_mean_size": 111.2}, "CCSD(T) on a cluster against r²SCAN+rVV10": {"on_each_member's_sign": {"agree": 4, "disagree": 0}, "on_each_pair's_order": {"agree": 3, "disagree": 0, "too_close_to_tell": 3}, "mean_difference": 0.0025, "mean_absolute_difference_as_percent_of_the_mean_size": 16.9, "mean_absolute_difference_in_changes_between_members_as_percent_of_their_mean_size": 47.7}}}, {"quantity": "the reaction energy, in eV", "methods_and_checks": [{"for": ["Br₂", "F₂", "HBr", "HCl", "H₂O₂"], "about": "Plane-wave PAW DFT on slabs in the DFT code, with no zero-point terms. A learned potential proposed the structures, r²SCAN+rVV10 converged them, and any other method is a single point on those. Where 17 saddles from the same search were set against experiments, mostly for small molecules on silicon and metals, r²SCAN+rVV10's energy from the gas was off by 0.38 eV on average (70% of their mean size), and too low in 16. Against seven measured activation energies of eliminations from silanes, halodisilanes and germanes in the gas, r²SCAN+rVV10 with zero-point terms was off by 0.18 eV on average (8%), and missed our mark on the changes between like reactions (0.28 eV off, or about 100% of their mean size). On those molecules ωB97M-V (7%) and CCSD(T) (5%) met our marks. The highest step of one atom's removal didn't predict the measured activation energies of eight whole etches of Si and SiO₂, and missed our mark. Three of those, all by halogens or their atoms, had a stage for which no path to a stable product was found, and the other five were off by 0.8 eV on average (about 80%). RPBE has no dispersion term, so can put a state that dispersion binds, as it does a large adsorbed molecule, far too high. The methods' agreement is therefore also counted without it."}, {"for": ["Cl₂", "HF", "H₂", "H₂O", "NH₃"], "about": "Plane-wave PAW DFT on slabs in the DFT code, with no zero-point terms. A learned potential proposed the structures, r²SCAN+rVV10 converged them, and any other method is a single point on those. Where 17 saddles from the same search were set against experiments, mostly for small molecules on silicon and metals, r²SCAN+rVV10's energy from the gas was off by 0.38 eV on average (70% of their mean size), and too low in 16. Against seven measured activation energies of eliminations from silanes, halodisilanes and germanes in the gas, r²SCAN+rVV10 with zero-point terms was off by 0.18 eV on average (8%), and missed our mark on the changes between like reactions (0.28 eV off, or about 100% of their mean size). On those molecules ωB97M-V (7%) and CCSD(T) (5%) met our marks. The highest step of one atom's removal didn't predict the measured activation energies of eight whole etches of Si and SiO₂, and missed our mark. Three of those, all by halogens or their atoms, had a stage for which no path to a stable product was found, and the other five were off by 0.8 eV on average (about 80%). RPBE has no dispersion term, so can put a state that dispersion binds, as it does a large adsorbed molecule, far too high. The methods' agreement is therefore also counted without it. A value “on a cluster” is a hybrid's on the slab, corrected to the named method on a cluster that is cut from it, and so isn't independent of that hybrid's."}], "members": [{"member": "Br₂", "note": "Its own record lists a doubt. A search for the etchant's first reaction there has a record of its own. It's to the lowest product found. The first search's product gives -1.18 eV in r²SCAN+rVV10.", "r²SCAN+rVV10": -1.31, "HSE06-D3(BJ)": -1.42, "rev-vdW-DF2": -1.21, "RPBE": -0.31, "ωB97M-V": -1.44}, {"member": "Cl₂", "note": "Its own record lists a doubt.", "r²SCAN+rVV10": -2.16, "HSE06-D3(BJ)": -2.13, "rev-vdW-DF2": -2.02, "RPBE": -1.21}, {"member": "F₂", "note": "Its own record lists a doubt. A search for the etchant's first reaction there has a record of its own. It's to the lowest product found. The first search's product gives -6.92 eV in r²SCAN+rVV10.", "r²SCAN+rVV10": -7.0, "HSE06-D3(BJ)": -6.75, "rev-vdW-DF2": -6.66, "RPBE": -6.03, "ωB97M-V": -7.14}, {"member": "HBr", "note": "Its own record lists a doubt.", "r²SCAN+rVV10": -0.26, "HSE06-D3(BJ)": -0.29, "rev-vdW-DF2": -0.23, "RPBE": 0.22, "ωB97M-V": -0.33}, {"member": "HCl", "note": "Its own record lists a doubt.", "r²SCAN+rVV10": -0.22, "HSE06-D3(BJ)": -0.19, "rev-vdW-DF2": -0.19, "RPBE": 0.23, "ωB97M-V": -0.28}, {"member": "HF", "note": "Its own record lists a doubt. It's to the lowest product found. The path's own is -0.51 eV in r²SCAN+rVV10. ", "r²SCAN+rVV10": -0.63, "CCSD(T) on a cluster": -0.53, "HSE06-D3(BJ)": -0.43, "rev-vdW-DF2": -0.55, "RPBE": -0.17, "ωB97M-V": -0.65}, {"member": "H₂", "note": "Its own record lists a doubt.", "r²SCAN+rVV10": 0.57, "CCSD(T) on a cluster": 0.54, "HSE06-D3(BJ)": 0.55, "rev-vdW-DF2": 0.59, "RPBE": 0.8, "ωB97M-V": 0.45}, {"member": "H₂O", "note": "Its own record lists a doubt. It's to the lowest product found. The path's own is -0.06 eV in r²SCAN+rVV10. ", "r²SCAN+rVV10": -0.14, "CCSD(T) on a cluster": -0.1, "HSE06-D3(BJ)": 0.01, "rev-vdW-DF2": -0.09, "RPBE": 0.36, "ωB97M-V": -0.2}, {"member": "H₂O₂", "note": "Its own record lists a doubt. A search for the etchant's first reaction there has a record of its own.", "r²SCAN+rVV10": -4.17, "HSE06-D3(BJ)": -4.0, "rev-vdW-DF2": -3.87, "RPBE": -3.15, "ωB97M-V": -4.27}, {"member": "NH₃", "note": "Its own record lists a doubt.", "r²SCAN+rVV10": 0.29, "CCSD(T) on a cluster": 0.32, "HSE06-D3(BJ)": 0.36, "rev-vdW-DF2": 0.31, "RPBE": 0.78, "ωB97M-V": 0.22}], "agreement": {"margin": 0.03, "all methods but RPBE and CCSD(T) on a cluster": {"on_each_member's_sign": {"agree": 9, "disagree": 0, "too_close_to_tell": 1}, "on_each_pair's_order": {"agree": 45, "disagree": 0}}, "all methods": {"on_each_member's_sign": {"agree": 7, "disagree": 3}, "on_each_pair's_order": {"agree": 43, "disagree": 0, "too_close_to_tell": 2}}, "HSE06-D3(BJ) against r²SCAN+rVV10": {"on_each_member's_sign": {"agree": 9, "disagree": 0, "too_close_to_tell": 1}, "on_each_pair's_order": {"agree": 45, "disagree": 0}, "mean_difference": 0.074, "mean_absolute_difference_as_percent_of_the_mean_size": 6.3, "mean_absolute_difference_in_changes_between_members_as_percent_of_their_mean_size": 5.5}, "rev-vdW-DF2 against r²SCAN+rVV10": {"on_each_member's_sign": {"agree": 10, "disagree": 0}, "on_each_pair's_order": {"agree": 45, "disagree": 0}, "mean_difference": 0.111, "mean_absolute_difference_as_percent_of_the_mean_size": 6.6, "mean_absolute_difference_in_changes_between_members_as_percent_of_their_mean_size": 5.0}, "ωB97M-V against r²SCAN+rVV10": {"on_each_member's_sign": {"agree": 9, "disagree": 0}, "on_each_pair's_order": {"agree": 36, "disagree": 0}, "mean_difference": -0.0856, "mean_absolute_difference_as_percent_of_the_mean_size": 5.3, "mean_absolute_difference_in_changes_between_members_as_percent_of_their_mean_size": 1.8}, "RPBE against r²SCAN+rVV10": {"on_each_member's_sign": {"agree": 7, "disagree": 3}, "on_each_pair's_order": {"agree": 43, "disagree": 0, "too_close_to_tell": 2}, "mean_difference": 0.655, "mean_absolute_difference_as_percent_of_the_mean_size": 39.1, "mean_absolute_difference_in_changes_between_members_as_percent_of_their_mean_size": 13.2}, "CCSD(T) on a cluster against r²SCAN+rVV10": {"on_each_member's_sign": {"agree": 4, "disagree": 0}, "on_each_pair's_order": {"agree": 6, "disagree": 0}, "mean_difference": 0.035, "mean_absolute_difference_as_percent_of_the_mean_size": 12.3, "mean_absolute_difference_in_changes_between_members_as_percent_of_their_mean_size": 9.9}}}]}